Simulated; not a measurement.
{"formula": "ThRuSb2", "space_group": "P4/nmm", "property": "band gap", "method": {"name": "HSE06, without phonons or spin–orbit coupling, but for the values that name the coupling", "program": "dft", "known_error": "In our tests HSE06 closed several narrow gaps, of up to 0.3 eV, and an optical one of 0.75 eV. A zero can also be false where the real crystal has a lower symmetry."}, "values": {"band_gap_eV": 0.0, "band_gap_with_spin_orbit_eV": 0.0}, "structure": {"origin_choice": 2, "cell": {"a": 4.446, "c": 9.79}, "sites": [["Th", "2c", 0.25, 0.25, 0.2375], ["Ru", "2a", 0.75, 0.25, 0], ["Sb", "2b", 0.75, 0.25, 0.5], ["Sb", "2c", 0.25, 0.25, 0.8515]], "relaxed_in": "r²SCAN", "starting_structure": "a calculated one from the Alexandria database"}, "ground_state": {"method": "r²SCAN", "program": "dft", "energy_above_hull_meV_per_atom": 10, "band_gap_eV": 0.0, "band_gap_with_spin_orbit_eV": 0.0, "magnetic_order": "none"}, "notes_on_the_results": {"notes": ["When HSE06 is made self-consistent with spin–orbit coupling, there is still no gap."]}, "run_times": {"this_property": ["HSE06 single point with band energies (8 atoms, 72 k-points, bands at 9 k-points): 29 s on 16 vCPUs (Intel Xeon).", "r²SCAN+SOC single point with band energies (8 atoms, 144 k-points, with a search for the band edges over many further k-points): 34 s on 16 vCPUs (Intel Xeon).", "HSE06+SOC single point with band energies (8 atoms, 72 k-points, bands at 3 k-points): 2.7 min on 32 vCPUs (Intel Xeon).", "Together these used 1.7 vCPU-hours."]}}